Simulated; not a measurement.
{"formula": "VO(PO4)", "space_group": "Pnma", "property": "infrared spectrum", "method": {"name": "r²SCAN, from the harmonic vibrations at Γ and the Born charges", "program": "dft", "known_error": "In our tests of r²SCAN on 200 measured infrared and Raman lines of 41 crystals, half of the frequencies were within 1.6% and nine in ten within 7%, soft ones worst, but no intensity was compared with a measurement."}, "notes": ["By symmetry, the optical modes are 13Ag + 8B1g + 13B2g + 8B3g, seen in Raman spectra alone; 12B1u + 7B2u + 12B3u, seen in infrared spectra alone; and 8Au, seen in neither.", "Only a few kinds of bond are examined in naming a mode's motion, so it may also stretch others.", "The lines are at their harmonic, transverse frequencies. Stability away from Γ wasn't calculated. Intensities are areas, averaged over directions and for a mole of the formula as it's written. A relative one has the largest as 100, and is null where symmetry forbids the line. Brackets give the direction of the field that is absorbed. Only the main shares of the kinetic energy are given.", "The remaining notes are on the crystal's structure and ground state.", "In our tests on thirteen oxides of pentavalent V, the gap in r²SCAN was from 13% narrower than the measured one to 30% wider, and more often wider."], "values": {"infrared_active_lines": 31, "strongest_line_cm-1": 999, "its_intensity_km_per_mol": 2649, "total_intensity_km_per_mol": 9996, "highest_polar_longitudinal_frequency_cm-1": 1199, "lines": [{"frequency_cm-1": 73, "symmetry": "Au", "relative_intensity": null, "raman_active": false, "kinetic_energy": "O 65%, V 29%"}, {"frequency_cm-1": 82, "symmetry": "B3g", "relative_intensity": null, "raman_active": true, "kinetic_energy": "O 94%"}, {"frequency_cm-1": 93, "symmetry": "Ag", "relative_intensity": null, "raman_active": true, "kinetic_energy": "V 53%, O 45%"}, {"frequency_cm-1": 102, "symmetry": "B1g", "relative_intensity": null, "raman_active": true, "kinetic_energy": "O 88%"}, {"frequency_cm-1": 126, "symmetry": "B3g", "relative_intensity": null, "raman_active": true, "kinetic_energy": "O 78%"}, {"frequency_cm-1": 135, "symmetry": "B1u (∥ c)", "relative_intensity": 0, "raman_active": false, "kinetic_energy": "O 54%, V 39%"}, {"frequency_cm-1": 137, "symmetry": "B1g", "relative_intensity": null, "raman_active": true, "kinetic_energy": "O 57%, V 33%"}, {"frequency_cm-1": 144, "symmetry": "B2g", "relative_intensity": null, "raman_active": true, "kinetic_energy": "O 69%, V 17%"}, {"frequency_cm-1": 147, "symmetry": "B3g", "relative_intensity": null, "raman_active": true, "kinetic_energy": "O 55%, V 40%"}, {"frequency_cm-1": 148, "symmetry": "Ag", "relative_intensity": null, "raman_active": true, "kinetic_energy": "O 55%, P 33%"}, {"frequency_cm-1": 151, "symmetry": "B3u (∥ a)", "relative_intensity": 0, "raman_active": false, "kinetic_energy": "O 54%, V 44%"}, {"frequency_cm-1": 171, "symmetry": "B1u (∥ c)", "relative_intensity": 0, "raman_active": false, "kinetic_energy": "O 78%, P 20%"}, {"frequency_cm-1": 174, "symmetry": "B2g", "relative_intensity": null, "raman_active": true, "kinetic_energy": "O 52%, V 26%, P 23%"}, {"frequency_cm-1": 178, "symmetry": "B2u (∥ b)", "relative_intensity": 0, "raman_active": false, "kinetic_energy": "O 94%"}, {"frequency_cm-1": 188, "symmetry": "Au", "relative_intensity": null, "raman_active": false, "kinetic_energy": "O 69%, P 18%"}, {"frequency_cm-1": 214, "symmetry": "B2g", "relative_intensity": null, "raman_active": true, "kinetic_energy": "V 55%, O 42%"}, {"frequency_cm-1": 219, "symmetry": "B3u (∥ a)", "relative_intensity": 2, "raman_active": false, "kinetic_energy": "O 77%, P 18%"}, {"frequency_cm-1": 224, "symmetry": "Ag", "relative_intensity": null, "raman_active": true, "kinetic_energy": "O 72%, V 28%"}, {"frequency_cm-1": 231, "symmetry": "B1g", "relative_intensity": null, "raman_active": true, "kinetic_energy": "O 79%, P 20%"}, {"frequency_cm-1": 277, "symmetry": "Au", "relative_intensity": null, "raman_active": false, "kinetic_energy": "O 96%"}, {"frequency_cm-1": 287, "symmetry": "B2u (∥ b)", "relative_intensity": 17, "raman_active": false, "kinetic_energy": "O 93%"}, {"frequency_cm-1": 288, "symmetry": "B2g", "relative_intensity": null, "raman_active": true, "kinetic_energy": "O 98%"}, {"frequency_cm-1": 294, "symmetry": "B1u (∥ c)", "relative_intensity": 0, "raman_active": false, "kinetic_energy": "O 83%"}, {"frequency_cm-1": 298, "symmetry": "Ag", "relative_intensity": null, "raman_active": true, "kinetic_energy": "O 64%, V 27%"}, {"frequency_cm-1": 299, "symmetry": "B3u (∥ a)", "relative_intensity": 0, "raman_active": false, "kinetic_energy": "O 63%, V 23%"}, {"frequency_cm-1": 310, "symmetry": "B3u (∥ a)", "relative_intensity": 0, "raman_active": false, "kinetic_energy": "O 77%, P 20%"}, {"frequency_cm-1": 312, "symmetry": "B1g", "relative_intensity": null, "raman_active": true, "kinetic_energy": "O 79%, V 16%"}, {"frequency_cm-1": 314, "symmetry": "Ag", "relative_intensity": null, "raman_active": true, "kinetic_energy": "O 70%, P 21%"}, {"frequency_cm-1": 315, "symmetry": "B2u (∥ b)", "relative_intensity": 0, "raman_active": false, "kinetic_energy": "O 97%"}, {"frequency_cm-1": 324, "symmetry": "B2g", "relative_intensity": null, "raman_active": true, "kinetic_energy": "O 77%, P 23%"}, {"frequency_cm-1": 328, "symmetry": "B1u (∥ c)", "relative_intensity": 0, "raman_active": false, "kinetic_energy": "O 75%, V 18%"}, {"frequency_cm-1": 331, "symmetry": "Au", "relative_intensity": null, "raman_active": false, "kinetic_energy": "O 78%, V 22%"}, {"frequency_cm-1": 334, "symmetry": "B3u (∥ a)", "relative_intensity": 19, "raman_active": false, "kinetic_energy": "O 50%, V 49%"}, {"frequency_cm-1": 346, "symmetry": "Au", "relative_intensity": null, "raman_active": false, "kinetic_energy": "O 89%"}, {"frequency_cm-1": 347, "symmetry": "B3g", "relative_intensity": null, "raman_active": true, "kinetic_energy": "O 80%, V 17%"}, {"frequency_cm-1": 353, "symmetry": "B2u (∥ b)", "relative_intensity": 36, "raman_active": false, "kinetic_energy": "O 64%, V 33%"}, {"frequency_cm-1": 372, "symmetry": "Ag", "relative_intensity": null, "raman_active": true, "kinetic_energy": "O 66%, V 26%"}, {"frequency_cm-1": 402, "symmetry": "B2g", "relative_intensity": null, "raman_active": true, "kinetic_energy": "O 60%, V 37%"}, {"frequency_cm-1": 407, "symmetry": "B3g", "relative_intensity": null, "raman_active": true, "kinetic_energy": "O 98%"}, {"frequency_cm-1": 411, "symmetry": "B1g", "relative_intensity": null, "raman_active": true, "kinetic_energy": "O 99%"}, {"frequency_cm-1": 417, "symmetry": "B2u (∥ b)", "relative_intensity": 14, "raman_active": false, "kinetic_energy": "O 98%"}, {"frequency_cm-1": 426, "symmetry": "B3g", "relative_intensity": null, "raman_active": true, "kinetic_energy": "O 83%, V 16%"}, {"frequency_cm-1": 427, "symmetry": "B1g", "relative_intensity": null, "raman_active": true, "kinetic_energy": "O 87%"}, {"frequency_cm-1": 427, "symmetry": "B1u (∥ c)", "relative_intensity": 13, "raman_active": false, "kinetic_energy": "V 52%, O 47%"}, {"frequency_cm-1": 434, "symmetry": "Au", "relative_intensity": null, "raman_active": false, "kinetic_energy": "O 100%"}, {"frequency_cm-1": 442, "symmetry": "Ag", "relative_intensity": null, "raman_active": true, "kinetic_energy": "O 93%"}, {"frequency_cm-1": 467, "symmetry": "B1u (∥ c)", "relative_intensity": 17, "raman_active": false, "kinetic_energy": "O 87%"}, {"frequency_cm-1": 468, "symmetry": "B2g", "relative_intensity": null, "raman_active": true, "kinetic_energy": "O 76%, V 20%"}, {"frequency_cm-1": 483, "symmetry": "B3u (∥ a)", "relative_intensity": 0, "raman_active": false, "kinetic_energy": "O 95%"}, {"frequency_cm-1": 563, "symmetry": "Au", "relative_intensity": null, "raman_active": false, "kinetic_energy": "O 44%, P 30%, V 27%"}, {"frequency_cm-1": 569, "symmetry": "B2u (∥ b)", "relative_intensity": 4, "raman_active": false, "kinetic_energy": "O 45%, P 33%, V 22%"}, {"frequency_cm-1": 583, "symmetry": "B3g", "relative_intensity": null, "raman_active": true, "kinetic_energy": "O 54%, P 30%, V 17%"}, {"frequency_cm-1": 591, "symmetry": "Ag", "relative_intensity": null, "raman_active": true, "kinetic_energy": "O 75%, P 25%"}, {"frequency_cm-1": 596, "symmetry": "B1g", "relative_intensity": null, "raman_active": true, "kinetic_energy": "O 53%, P 24%, V 23%"}, {"frequency_cm-1": 601, "symmetry": "B3u (∥ a)", "relative_intensity": 0, "raman_active": false, "kinetic_energy": "O 66%, P 31%"}, {"frequency_cm-1": 604, "symmetry": "B2g", "relative_intensity": null, "raman_active": true, "kinetic_energy": "O 70%, P 26%"}, {"frequency_cm-1": 606, "symmetry": "B1u (∥ c)", "relative_intensity": 0, "raman_active": false, "kinetic_energy": "O 62%, P 34%"}, {"frequency_cm-1": 639, "symmetry": "B1u (∥ c)", "relative_intensity": 1, "raman_active": false, "kinetic_energy": "O 64%, P 27%"}, {"frequency_cm-1": 644, "symmetry": "Ag", "relative_intensity": null, "raman_active": true, "kinetic_energy": "O 58%, P 26%, V 17%"}, {"frequency_cm-1": 652, "symmetry": "B3u (∥ a)", "relative_intensity": 0, "raman_active": false, "kinetic_energy": "O 59%, P 26%"}, {"frequency_cm-1": 652, "symmetry": "B2g", "relative_intensity": null, "raman_active": true, "kinetic_energy": "O 57%, P 33%"}, {"frequency_cm-1": 916, "symmetry": "Ag", "relative_intensity": null, "raman_active": true, "kinetic_energy": "O 64%, P 36%", "motion": "stretches P–O"}, {"frequency_cm-1": 921, "symmetry": "B1u (∥ c)", "relative_intensity": 64, "raman_active": false, "kinetic_energy": "O 63%, P 37%", "motion": "stretches P–O"}, {"frequency_cm-1": 944, "symmetry": "B3u (∥ a)", "relative_intensity": 43, "raman_active": false, "kinetic_energy": "O 68%, P 32%", "motion": "stretches P–O"}, {"frequency_cm-1": 986, "symmetry": "B2g", "relative_intensity": null, "raman_active": true, "kinetic_energy": "O 79%, P 16%", "motion": "stretches P–O"}, {"frequency_cm-1": 997, "symmetry": "Au", "relative_intensity": null, "raman_active": false, "kinetic_energy": "O 59%, P 40%", "motion": "stretches P–O"}, {"frequency_cm-1": 999, "symmetry": "B2u (∥ b)", "relative_intensity": 100, "raman_active": false, "kinetic_energy": "O 59%, P 40%", "motion": "stretches P–O"}, {"frequency_cm-1": 1001, "symmetry": "B3g", "relative_intensity": null, "raman_active": true, "kinetic_energy": "O 59%, P 40%", "motion": "stretches P–O"}, {"frequency_cm-1": 1002, "symmetry": "Ag", "relative_intensity": null, "raman_active": true, "kinetic_energy": "O 65%, P 30%", "motion": "stretches P–O"}, {"frequency_cm-1": 1005, "symmetry": "B1g", "relative_intensity": null, "raman_active": true, "kinetic_energy": "O 58%, P 41%", "motion": "stretches P–O"}, {"frequency_cm-1": 1009, "symmetry": "B3u (∥ a)", "relative_intensity": 25, "raman_active": false, "kinetic_energy": "O 77%, V 22%", "motion": "stretches V–O"}, {"frequency_cm-1": 1013, "symmetry": "B2g", "relative_intensity": null, "raman_active": true, "kinetic_energy": "O 62%, P 36%", "motion": "stretches P–O"}, {"frequency_cm-1": 1014, "symmetry": "Ag", "relative_intensity": null, "raman_active": true, "kinetic_energy": "O 75%, V 18%", "motion": "stretches V–O"}, {"frequency_cm-1": 1049, "symmetry": "B3u (∥ a)", "relative_intensity": 3, "raman_active": false, "kinetic_energy": "O 96%", "motion": "stretches P–O"}, {"frequency_cm-1": 1052, "symmetry": "B1u (∥ c)", "relative_intensity": 0, "raman_active": false, "kinetic_energy": "O 92%", "motion": "stretches P–O"}, {"frequency_cm-1": 1061, "symmetry": "B1u (∥ c)", "relative_intensity": 2, "raman_active": false, "kinetic_energy": "O 74%, V 19%", "motion": "stretches V–O"}, {"frequency_cm-1": 1070, "symmetry": "B2g", "relative_intensity": null, "raman_active": true, "kinetic_energy": "O 82%, V 15%"}, {"frequency_cm-1": 1072, "symmetry": "Ag", "relative_intensity": null, "raman_active": true, "kinetic_energy": "O 99%", "motion": "stretches P–O"}, {"frequency_cm-1": 1136, "symmetry": "B2g", "relative_intensity": null, "raman_active": true, "kinetic_energy": "O 77%", "motion": "stretches P–O and V–O"}, {"frequency_cm-1": 1153, "symmetry": "B1u (∥ c)", "relative_intensity": 12, "raman_active": false, "kinetic_energy": "O 71%, P 26%", "motion": "stretches P–O"}, {"frequency_cm-1": 1167, "symmetry": "B3u (∥ a)", "relative_intensity": 2, "raman_active": false, "kinetic_energy": "O 68%, P 32%", "motion": "stretches P–O"}]}, "structure": {"cell": {"a": 7.654, "b": 6.151, "c": 7.08}, "sites": [["V", "4c", 0.1735, 0.25, 0.232], ["P", "4c", 0.3803, 0.25, 0.618], ["O", "4c", 0.0485, 0.25, 0.9978], ["O", "4c", 0.2177, 0.25, 0.4875], ["O", "4c", 0.3658, 0.25, 0.1545], ["O", "8d", 0.1258, 0.5503, 0.246]], "relaxed_in": "r²SCAN", "starting_structure": "a measured one from the Crystallography Open Database"}, "ground_state": {"method": "r²SCAN", "program": "dft", "energy_above_hull_meV_per_atom": 0, "magnetic_order": "none"}, "notes_on_the_results": {"notes": ["The Born charges, as means over directions and each element's atoms, are 5.02 for V, 5.09 for P and −2.02 for O. A line's dipole needn't follow from the mean Born charges, since their principal values run from 3.13 to 6.07 for V and from −4.78 to −0.39 for O."]}, "run_times": {"this_property": ["r²SCAN DFPT Γ-point phonons, permittivity and Born charges with their ground state (28 atoms, 48 k-points, further k-points of its own for the field's response): 53 s on 16 vCPUs (AMD EPYC)."]}}